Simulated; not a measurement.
{"formula": "SrPuRuO6", "space_group": "P-31c", "property": "electric field gradients and quadrupole couplings", "method": {"name": "r²SCAN+U (U = 1 eV on Pu)", "program": "dft", "known_error": "In our tests on 74 crystals, none a known magnet or with a U, 83 quadrupole couplings lay typically 10% from the measured ones, but small ones can be far off, and in four salts with nearly degenerate d orbitals Fe's Mössbauer splittings were mostly 1.6 to 3 times too large."}, "notes": ["The gradients are for atoms at rest. Vzz is the tensor's principal value of largest size. A coupling is the size of eQVzz/h, for the isotope's tabulated quadrupole moment Q (Stone, IAEA, INDC(NDS)-0833, 2021).", "Spin–orbit coupling is left out, which can move the gradients at and beside Pu. In our tests it moved some heavy elements' by next to nothing, and Bi's in Bi₂Se₃ by over half.", "The remaining notes are on the crystal's structure and ground state.", "r²SCAN+U can choose the wrong magnetic order, or give one to a crystal that really has none."], "caution": "Some of these results are doubtful; see the notes after them.", "values": {"sites": {"Sr": {"Vzz_1e21_V_per_m2": -3.16, "asymmetry": 0.09, "isotope": "87Sr", "quadrupole_coupling_size_MHz": 23.3, "highest_NQR_line_MHz": 3.88}, "Pu": {"Vzz_1e21_V_per_m2": null}, "Ru": {"Vzz_1e21_V_per_m2": 0.94, "asymmetry": 0.39, "isotope": "101Ru", "quadrupole_coupling_size_MHz": 10.5, "highest_NQR_line_MHz": 3.06}, "O": {"Vzz_1e21_V_per_m2": 5.85, "asymmetry": 0.85, "isotope": "17O", "quadrupole_coupling_size_MHz": 3.62, "highest_NQR_line_MHz": 0.981}}}, "structure": {"cell": {"a": 5.447, "c": 10.554}, "sites": [["Sr", "2b", 0, 0, 0], ["Pu", "2c", "1/3", "2/3", 0.25], ["Ru", "2d", "2/3", "1/3", 0.25], ["O", "12i", 0.0248, 0.3801, 0.6468]], "relaxed_in": "r²SCAN+U (U = 1 eV on Pu)", "starting_structure": "a calculated one from the Alexandria database"}, "ground_state": {"method": "r²SCAN+U", "program": "dft", "energy_above_hull_meV_per_atom": 72, "magnetic_order": "antiferromagnetic"}, "notes_on_the_results": {"notes": ["In 10²¹ V/m², Vzz comes out as +34.8 (asymmetry 0.19) at Pu. That isn't given as a value, since the f shell may be partly filled, and this calculation can't be relied on for which of its orbitals are filled.", "By Löwdin's projections, O's p orbital along the axis of Vzz holds 1.52 electrons, and the two across it 1.65 each on average. These counts move charge from anions to cations, so they compare only between sites with like neighbours, and to about 0.03 electron. In our tests an imbalance of under 0.2 electron followed the gradient poorly.", "The gradients are those of the magnetic state, whose order, uneven filling of the orbitals or slight distortion can give a site a gradient or an asymmetry that the structure's symmetry forbids. Where it makes a site's atoms differ, the largest is given. Vzz runs from +5.63 to +5.85 at O. An NQR line leaves out the hyperfine field of that order, which would split it.", "Where the asymmetry is near 1, Vzz's sign and axis say little.", "The remaining notes are on the crystal's structure and ground state.", "The ground state's moments on plutonium are the spins alone, without the orbital moments that spin–orbit coupling brings. The real moments on plutonium, and their order, may be quite different, or they may vanish.", "In its magnetic order, a distortion strains the crystal by up to 0.2% and shifts atoms by up to 0.02 Å, which is averaged out in the structure that is given.", "The electrons with a U may settle in several states, and this is the lowest that a search found in this cell.", "The crystal has moments on Ru, which has no U, and in our tests on such compounds the gap in r²SCAN+U was typically a third of HSE06's.", "The ground state leaves out spin–orbit coupling, which is strong on Ru, and can change or remove the moments, and with them the order and any gap.", "A further run with spin–orbit coupling ended with markedly other moments than the ground state's, which may or may not be the coupling's doing."]}, "run_times": {"this_property": ["r²SCAN+U single point with electric field gradients (36 atoms, 96 k-points, spin-polarised): 72 s on 16 vCPUs (Intel Xeon).", "r²SCAN+U single point (36 atoms, 96 k-points, spin-polarised): 2.0 min on 16 vCPUs (Intel Xeon).", "Together these used 51 vCPU-minutes."]}}